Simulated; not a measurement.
{"material": "amorphous In₅₇Ga₄₃ oxide", "family": "amorphous oxide semiconductors", "design": {"base": "In", "second": "Ga", "second_percent": 43, "third": null, "third_percent": 0, "fourth": null, "fourth_percent": 0}, "nominal_atomic_percent": {"Ga": 17.2, "In": 22.8, "O": 60.0}, "method": "The learned potential PET-MAD-S 1.6 cooled 6 melts of about 100 atoms (starting temperature 3200 to 3400 K) at 70 to 75 K/ps, with its pressure corrected to DFT's, to 45% of their starting temperature, and then to 300 K in a few ps. r²SCAN+rVV10 then relaxed each glass's atoms and volume at 0 K. Springs kept the hot anions from pairing. So fast a quench leaves more disorder than a real glass has, and the composition may really crystallise or unmix. VASP then calculated the cells in r²SCAN+rVV10 at one k-point, without spin. A cell counts as relaxed if no force is over 0.15 eV/Å. A learned potential proposes how the ions follow a strain or a field, and directions in which it slides are pinned. That can leave one cell's modulus a fifth too high. The moduli are Voigt's averages, an upper bound. Neighbours are counted within 1.32 times the cation's usual distance to its three nearest anions, and their means are over the cations. The mean bond length averages each kind of bond's median. The formation energy is from the elements' crystals and molecules, whose runs had their own cutoff and k-meshes, with no correction. The electrons' responses are plain r²SCAN's. ε∞ is from our DFT code, by perturbation theory on a 3×3×3 mesh, with the cells as VASP had relaxed them. The ions' part of κ is VASP's, with Born charges from a finite field at one k-point. The spectrum is VASP's, of independent electrons on a 3×3×3 mesh, with the empty bands raised by HSE06's shift. Tauc's line is fitted where α is 30,000 to 200,000 per cm, and no gap is given where it ends well below the cells' lowest transitions. The index is at 633 nm, from our DFT code's ε∞, with that spectrum's dispersion.", "check_against_measurements": {"summary": "Against measurements on dense films and bulk glasses of oxides and oxynitrides, this method's mean error, and its root-mean-square error in a change, were: density 1% low and 5% (45 cases); Young's modulus 18% low and 21% (29 cases); index 1% high and 3% (34 cases); dielectric constant κ 3% low and 37% (76 cases); Tauc gap 13% low and 23% (31 cases, and 1 with no value). Over amorphous materials of all sorts, they were 1% high and 2% for 50 bond lengths, and 1% high and 13% for 53 coordination numbers. No formation energy or thermal conductivity was compared. Those cases had ε∞ from VASP's finite field at one k-point, so the index and κ with our DFT code's ε∞ haven't been compared with measurements.", "properties": {"density": {"bar": "met", "least_change_taken_as_resolved": "12%"}, "Young's modulus": {"bar": "missed, with an error in a change of 21% (23% among films), against a bar of 11% and 64% for predicting no change", "least_change_taken_as_resolved": "26%"}, "refractive index": {"bar": "missed, with an error in a change of 4.1% among films, against a bar of 3.5% and 19% for predicting no change", "least_change_taken_as_resolved": "7%"}, "dielectric constant κ": {"bar": "missed, with an error in a change of 37% (45% among films), against a bar of 15% and 90% for predicting no change", "least_change_taken_as_resolved": "57%"}, "mean bond length": {"bar": "missed, with an error in a change of 2.7% among films, against a bar of 2% and 22% for predicting no change", "least_change_taken_as_resolved": "4%"}, "mean coordination number": {"bar": "missed, with an error in a change of 13% (15% among films), against a bar of 10% and 69% for predicting no change", "least_change_taken_as_resolved": "17%"}}}, "density_g_per_cm3": {"mean": 6.224, "standard_error": 0.048, "cells": 6}, "youngs_modulus_gpa": {"mean": 113.633, "standard_error": 3.428, "cells": 6}, "refractive_index": {"mean": 2.07, "standard_error": 0.007, "cells": 4}, "static_dielectric_constant": {"mean": 13.823, "standard_error": 0.23, "cells": 4}, "mean_coordination": {"mean": 5.15, "standard_error": 0.065, "cells": 6}, "mean_bond_length_angstrom": {"mean": 2.054, "standard_error": 0.005, "cells": 6}, "formation_energy_ev_per_atom": {"mean": -1.882, "standard_error": 0.006, "cells": 6}, "reuss_lower_bound_on_youngs_modulus_gpa": 105.439, "neighbours": {"Ga": {"O": {"number": 4.515, "median_distance_angstrom": 1.885}}, "In": {"O": {"number": 5.628, "median_distance_angstrom": 2.155}}, "O": {"Ga": {"number": 1.292, "median_distance_angstrom": 1.885}, "In": {"number": 2.142, "median_distance_angstrom": 2.155}}}, "notes_on_the_results": {"remarks": ["HSE06's highest filled and lowest empty levels at Γ, which may be a defect's, lie 2.64, 2.64, 2.47, 2.59 eV apart in the cells. It puts the six levels on each side of the gap 1.11 eV further apart, on average, than r²SCAN does.", "No Tauc gap is given, since the fitted line ends below the cells' lowest transitions.", "The cells' own indices are 2.056, 2.060, 2.083, 2.082, and those cells' mean density is 6.188 g/cm³."]}, "run_times": ["r²SCAN response to a field in our DFT code, 4 runs (100 atoms): 27 to 31 s each on one H100."]}